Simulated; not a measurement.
{"formula": "PrRu4P12", "space_group": "Im-3", "property": "relaxed structure and ground state", "method": {"name": "vdW-DF3-opt2", "program": "VASP 6.6.1", "in_general": "The crystal is relaxed with density functional theory in VASP, a plane-wave PAW code, using vdW-DF3-opt2, a nonlocal van der Waals functional, with spin. DFT starts from a learned potential's guess (PET-MAD or PET-OMat) where that lies near the starting structure, and from the starting structure too where the guess goes far. A few collinear magnetic orders are tried wherever a moment survives, and the relaxation keeps the starting symmetry unless such an order lowers it. All this is at 0 K, for perfectly ordered crystals, without zero-point energy, spin–orbit coupling or a Hubbard U. VASP gives the energies, forces and stresses, and our own optimiser moves the atoms and the cell, with the stress corrected for the finite cutoff.", "caveats": ["Holding 4f in the core can leave false steps in formation energy against La and Lu, which keep it in the valence. We haven't measured them in vdW-DF3-opt2. A frozen 4f shell overstates the lanthanides' contraction. In our r²SCAN tests against measured cells, insulators' volumes were typically 2% too large with Pr or Nd and 1 to 2% too small with Dy to Tm, against 0.5% too large with Y, La or Lu.", "Our PAW files hold the 4f electrons of Pr in the core, as those of a trivalent ion, so its 4f moments and levels are left out unless a method treats that shell by name."]}, "notes": ["Pr is calculated as trivalent, with its 4f electrons held in the core, so their moment and levels are left out.", "Holding 4f in the core can leave false steps in formation energy against La and Lu, which keep it in the valence. We haven't measured them in vdW-DF3-opt2. A frozen 4f shell overstates the lanthanides' contraction. In our r²SCAN tests against measured cells, insulators' volumes were typically 2% too large with Pr or Nd and 1 to 2% too small with Dy to Tm, against 0.5% too large with Y, La or Lu."], "structure": {"cell": {"a": 8.081}, "sites": [["Pr", "2a", 0, 0, 0], ["Ru", "8c", 0.25, 0.25, 0.25], ["P", "24g", 0, 0.1443, 0.3572]], "relaxed_in": "vdW-DF3-opt2", "starting_structure": "a calculated one from the Materials Project", "before_relaxation": {"space_group": "Im-3", "cell": {"a": 8.072}, "sites": [["Pr", "2a", 0, 0, 0], ["Ru", "8c", 0.25, 0.25, 0.25], ["P", "24g", 0, 0.1434, 0.3584]]}}, "values": {"volume_Å3_per_atom": 15.52, "density_g_per_cm3": 5.77, "formation_energy_eV_per_atom": -0.702, "band_gap_eV": 0.0, "magnetic_order_without_4f_moments": "none"}, "notes_on_the_results": {"notes": ["Relaxed PrRu₄P₁₂: space group Im-3, 17 atoms in the primitive cell, 15.52 Å³ per atom, 5.77 g/cm³", "Neighbours: Pr has 12 P at 3.11 Å and 8 Ru at 3.50 Å. Ru has 6 P at 2.36 Å and 2 Pr at 3.50 Å [RuP₆ octahedron, angles 82 to 98°]. P has 2 P at 2.31 and 2.33 Å, 2 Ru at 2.36 Å and 1 Pr at 3.11 Å.", "Formation energy: −0.702 eV per atom, from double hcp Pr (space group P6_3/mmc), hcp Ru (space group P6_3/mmc) and black P (space group Cmce; measured enthalpies usually start from red P or else from white P, which lies higher).", "Magnetism: no moments survive from a start with parallel spins. Pr's 4f moment is left out, since its 4f electrons are held in the core.", "Band gap (vdW-DF3-opt2): none, so it is a metal. The density of states at the Fermi level, averaged over about 0.1 eV, is 0.27 per eV per atom."]}, "run_times": {"this_calculation": ["The learned potential PET-OMat, first guess at the structure, which DFT may not use (17 atoms): 8 s on 4 vCPUs (AMD EPYC).", "VASP, vdW-DF3-opt2 single point, 2 runs (17 atoms): 56 s (3×3×3 k-mesh, spin-polarised, light settings) and 1.9 min (6×6×6 k-mesh) on 32 vCPUs (AMD EPYC).", "The learned potential PET-OMat, finite-difference Hessian to precondition DFT's relaxation (17 atoms): 17 s on 4 vCPUs (AMD EPYC).", "VASP, vdW-DF3-opt2 relaxation (17 atoms, 5×5×5 k-mesh, 3 steps): 3.0 min on 32 vCPUs (AMD EPYC).", "VASP, vdW-DF3-opt2 single point with band energies (17 atoms, 6×6×6 k-mesh, bands at 35 k-points): 2.1 min on 32 vCPUs (AMD EPYC).", "Together these used 4.3 vCPU-hours."]}}